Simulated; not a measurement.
{"subject": "HfS₂ with Nb on 11.1% of the Hf sites (1.7×10²¹ cm⁻³)", "series": ["Dopants on 11.1% of the Hf sites of HfS₂ (1.7×10²¹ cm⁻³)", "Nb on Hf in HfS₂"], "host": {"name": "HfS₂", "space_group": "P-3m1", "conventional_vectors_ang": {"a": [1.815, -3.144, 0.0], "b": [1.815, 3.144, 0.0], "c": [0.0, 0.0, 5.88]}, "about": "Its lattice was relaxed beforehand in our DFT code, with r²SCAN+rVV10. It's the bulk layered crystal, and not a monolayer. Where the cell has several layers, only one holds a dopant.", "conduction_edge_at": "L", "valence_edge_at": "a point 0.17 Å⁻¹ from Γ"}, "cell": {"about": "One neutral dopant in a periodic cell with the undoped lattice, so the dopants form an ordered array, all of them substitutional, with no pairs, clusters or compensating defects. It doesn't show whether so much can be dissolved, or how much of it would be active in a real sample. In particular, one neutral dopant can't form a negative DX centre by taking another's electron.", "formula": "Hf8S18Nb", "nearest_dopants_apart_ang": 8.6, "vectors_ang": [[0.0, 6.288, 5.88], [5.446, 3.144, -5.88], [-5.446, 3.144, -5.88]]}, "structure": {"method": "r²SCAN+rVV10 in VASP 6.6.1 (our patched build), on a k-mesh of 3×3×3, through Γ, with our own optimiser. PBEsol first relaxed 6 starts with no symmetry in a cell of 72 atoms: the dopant on its site, with its neighbours moved out or in, with a bond broken in either of two ways, and shaken. r²SCAN+rVV10 then relaxed the lowest few there, each with the symmetry that it nearly had, and the best once more with no symmetry and a bond stretched. The lowest, and up to three others that might be lower at this concentration, were then relaxed in this cell. A form with less symmetry is taken only if it's lower by about 0.03 eV. In r²SCAN+rVV10, a dopant whose valence differs from the replaced atom's began with a moment, and unless one is given lost it, or was lower without it. A hybrid's own relaxation, which wasn't run, might trap a carrier that this leaves free.", "site": "Hf site, beside 6 S", "point_group": "-3m", "keeps_the_site's_symmetry": true, "dopant's_move_ang": 0.0, "bonds_ang": ["S 2.510", "S 2.510", "S 2.510", "S 2.510", "S 2.510", "S 2.510"], "moment_bohr_magnetons": 1.0, "the_replaced_atom's_bonds_ang": ["S 2.539", "S 2.539", "S 2.539", "S 2.539", "S 2.539", "S 2.539"], "atoms_near_the_dopant_ang": ["Nb 0.000 0.000 0.000", "S 0.000 2.060 1.435", "S 0.000 -2.060 -1.435", "S -1.784 1.030 -1.435", "S 1.784 1.030 -1.435", "S 1.784 -1.030 1.435", "S -1.784 -1.030 1.435", "Hf 3.615 0.000 0.000", "Hf -3.615 0.000 0.000", "Hf -1.807 3.130 0.000", "Hf 1.807 3.130 0.000", "Hf 1.807 -3.130 0.000", "Hf -1.807 -3.130 0.000"]}, "lattice_strain": {"method": "r²SCAN+rVV10 in VASP 6.6.1 (our patched build): the doped cell's stress, less the undoped cell's and corrected for the plane waves' cutoff and the forces left on its atoms, over the host's stiffness. This is the strain that would free the cell, to first order, averaged over the dopant's orientations. It includes the free carriers' own effect. The bands below are at the undoped lattice, and the gap's further change is the undoped host's under this strain, in r²SCAN+rVV10.", "known_error": "Against measured lattices, for 17 dopants in Si, Ge, diamond, GaAs, GaSb and two oxides, the median error in the strain over the dopants' density was 0.25 Å³, or 9%, with every sign right, which passed our check. In those oxides, Nb's in SrTiO₃ was 1% too large, and Sn's in In₂O₃ 37% too small. It has no layered host. ", "mean_linear_strain_percent": -0.38, "by_axis_percent": {"across c": -0.546, "along c": -0.049}, "linear_strain_over_the_dopants'_density_ang3": -2.3, "gap's_further_change_eV": -0.04}, "bands": {"method": "Each method is a self-consistent run in VASP 6.6.1 (our patched build) on the structure above, with a Gaussian smearing of 0.08 eV and no spin–orbit coupling. Our own script unfolds its orbitals by projecting them on the host's Bloch states. A doped cell's band edge is where most of the weight of the host's edge state has gone, so the dopant's own states may lie in the gap beyond it. Where the dopant splits degenerate states, an edge or valley is the mean of those that fold onto one k-point of the cell. Changes are from the same cell with no dopant, and an edge's own shift is against the mean potential at the cores of the host's atoms beyond the dopant's neighbours. A share on an atom is that of the weight within all the atoms' spheres. Carriers count as free where over half of their orbital (or 35%, if that gives a whole number of them) lies on the host's few states nearest the edge, or nearly all on its nearest dozen, and the edge itself holds some. Two filled orbitals that share one such state evenly count as one. The plane waves reach 330 eV, with the PAW files Hf_pv, Nb_sv and S_GW. Levels are from the doped cell's valence edge, and their ranges are over the k-points that were run. The dopant's own are the states with over a quarter of their weight on it, within the energies that were looked at. For these levels, an edge that isn't well defined is taken as the undoped cell's, aligned by the potential at the cores, or, in a cell with no free carriers or partly filled band, as its lowest empty level, if that is higher.", "known_error": "Which of a dopant's carriers are bound, and its own levels, weren't checked against measurements, and one dopant in a cell can't be a mixture of charge states. Mo on 6.25% of In₂O₃'s In sites has no free electrons here in HSE06, though measured Mo-doped films have 2 to 5×10²⁰ cm⁻³. In our tests on F in ZnO and Al in Si, a cutoff of 620 eV with finer grids moved the meta-GGAs' change of gap, Fermi level and mass by at most 1%. For Al in 54 atoms of Si, a finer k-mesh moved HSE06's by 3%, 1% and under 1%. The array's shape matters. For 147 dopants in two shapes of cell, scaled to one concentration, r²SCAN's change of gap differed by a median of 0.012 eV (28% of it), and for one in ten by over 0.04 eV, or more than its own size. ", "HSE06, a screened hybrid": {"k_mesh": "2×2×2, shifted off Γ", "spin": "It was started with a moment, and the array's moments are all parallel. An edge's level is the two spins' mean.", "outcome": "The dopant mixes so strongly with the host's conduction band that its electrons are neither clearly free nor clearly bound, so they are given no number, Fermi level or mass.", "moment_bohr_magnetons": {"cell": 1.0, "in_the_dopant's_sphere": 0.62, "in_its_neighbours'": -0.02}, "undoped_gap_eV": 1.851, "conduction_edge": {"note": "It isn't well defined, since the dopant spreads its weight over levels that lie well apart.", "split_in_the_majority_spin_between": [{"shift_eV": -0.806, "weight_percent": 45}, {"shift_eV": 0.016, "weight_percent": 19}, {"shift_eV": 0.375, "weight_percent": 33}]}, "valence_edge": {"shift_eV": -0.018, "weight_kept_percent": 100, "on_the_dopant_percent": 0.1, "minority_spin_over_majority_eV": 0.002}, "impurity_bands_in_the_gap": [{"spin": "majority", "range_at_its_few_k_points_eV": [1.0, 1.2], "on_the_dopant_percent": 59, "on_its_neighbours_percent": 16, "can_hold_electrons": 1}, {"spin": "majority", "range_at_its_few_k_points_eV": [1.0, 1.51], "on_the_dopant_percent": 63, "on_its_neighbours_percent": 19, "can_hold_electrons": 1}, {"spin": "majority", "range_at_its_few_k_points_eV": [1.57, 1.88], "on_the_dopant_percent": 53, "on_its_neighbours_percent": 12, "can_hold_electrons": 1}, {"spin": "minority", "range_at_its_few_k_points_eV": [1.72, 1.93], "on_the_dopant_percent": 33, "on_its_neighbours_percent": 11, "can_hold_electrons": 1}], "dopant's_own_levels": [{"shell": "d", "lies": "in the gap", "spin": "majority", "range_eV": [1.0], "on_the_dopant_percent": 59}, {"shell": "d", "lies": "in the gap", "spin": "majority", "filled_percent": 0, "on_the_dopant_percent": 64}, {"shell": "d", "lies": "in the gap", "spin": "majority", "range_eV": [1.62, 1.87], "filled_percent": 0, "on_the_dopant_percent": 53}, {"shell": "d", "lies": "in the gap", "spin": "minority", "filled_percent": 0, "on_the_dopant_percent": 36}, {"shell": "d", "lies": "in the conduction band", "spin": "minority", "mean_eV": 2.43, "range_eV": [2.35, 2.51], "filled_percent": 0, "on_the_dopant_percent": 48}, {"shell": "d", "lies": "in the conduction band", "spin": "minority", "filled_percent": 0, "on_the_dopant_percent": 36}], "energies_looked_at_eV": [-1.2, 4.7], "notes": ["Its k-mesh is too coarse to give a wide band's mean level or filling, and may part one such band into several entries."]}, "r²SCAN, a meta-GGA": {"k_mesh": "6×6×6, shifted off Γ", "spin": "It was started with a moment, and the array's moments are all parallel. An edge's level is the two spins' mean.", "outcome": "The dopant mixes so strongly with the host's conduction band that its electrons are neither clearly free nor clearly bound, so they are given no number, Fermi level or mass.", "moment_bohr_magnetons": {"cell": 1.0, "in_the_dopant's_sphere": 0.6, "in_its_neighbours'": 0.01}, "undoped_gap_eV": 1.388, "conduction_edge": {"note": "It isn't well defined, since the dopant spreads its weight over levels that lie well apart.", "split_in_the_majority_spin_between": [{"shift_eV": -0.579, "weight_percent": 53}, {"shift_eV": 0.331, "weight_percent": 38}]}, "valence_edge": {"shift_eV": -0.019, "weight_kept_percent": 100, "on_the_dopant_percent": 0.1, "minority_spin_over_majority_eV": 0.004}, "impurity_bands_in_the_gap": [{"spin": "majority", "mean_eV": 1.1, "range_eV": [0.79, 1.38], "filled_percent": 33, "on_the_dopant_percent": 59, "on_its_neighbours_percent": 16, "can_hold_electrons": 3}], "dopant's_own_levels": [{"shell": "d", "lies": "in the gap", "spin": "majority", "mean_eV": 1.01, "range_eV": [0.79, 1.27], "filled_percent": 49, "on_the_dopant_percent": 59}, {"shell": "d", "lies": "in the gap", "spin": "majority", "mean_eV": 1.29, "range_eV": [1.03, 1.37], "filled_percent": 0, "on_the_dopant_percent": 59}, {"shell": "d", "lies": "in the conduction band", "spin": "minority", "mean_eV": 1.67, "range_eV": [1.26, 2.57], "filled_percent": 0, "on_the_dopant_percent": 43}], "energies_looked_at_eV": [-1.2, 4.0]}, "TASK, a meta-GGA made for band gaps": {"k_mesh": "6×6×6, shifted off Γ", "spin": "It was started with a moment, and the array's moments are all parallel. An edge's level is the two spins' mean.", "outcome": "The dopant mixes so strongly with the host's conduction band that its electrons are neither clearly free nor clearly bound, so they are given no number, Fermi level or mass.", "moment_bohr_magnetons": {"cell": 1.0, "in_the_dopant's_sphere": 0.73, "in_its_neighbours'": -0.08}, "undoped_gap_eV": 1.941, "conduction_edge": {"note": "It isn't well defined, since the dopant spreads its weight over levels that lie well apart.", "split_in_the_majority_spin_between": [{"shift_eV": -0.855, "weight_percent": 41}, {"shift_eV": -0.281, "weight_percent": 8}, {"shift_eV": 0.306, "weight_percent": 48}]}, "valence_edge": {"shift_eV": -0.01, "weight_kept_percent": 100, "on_the_dopant_percent": 0.1, "minority_spin_over_majority_eV": -0.009}, "impurity_bands_in_the_gap": [{"spin": "majority", "mean_eV": 1.23, "range_eV": [1.04, 1.46], "filled_percent": 50, "on_the_dopant_percent": 63, "on_its_neighbours_percent": 18, "can_hold_electrons": 2}, {"spin": "majority", "mean_eV": 1.6, "range_eV": [1.39, 1.67], "filled_percent": 0, "on_the_dopant_percent": 63, "on_its_neighbours_percent": 14, "can_hold_electrons": 1}], "dopant's_own_levels": [{"shell": "d", "lies": "in the gap", "spin": "majority", "mean_eV": 1.23, "range_eV": [1.04, 1.46], "filled_percent": 49, "on_the_dopant_percent": 63}, {"shell": "d", "lies": "in the gap", "spin": "majority", "mean_eV": 1.61, "range_eV": [1.39, 1.67], "filled_percent": 0, "on_the_dopant_percent": 63}, {"shell": "d", "lies": "in the conduction band", "spin": "minority", "mean_eV": 2.19, "range_eV": [1.8, 2.82], "filled_percent": 0, "on_the_dopant_percent": 45}], "energies_looked_at_eV": [-1.0, 4.7]}, "LAK, a meta-GGA made for gaps and bonding": {"k_mesh": "6×6×6, shifted off Γ", "spin": "It was started with a moment, and the array's moments are all parallel. An edge's level is the two spins' mean.", "outcome": "The dopant mixes so strongly with the host's conduction band that its electrons are neither clearly free nor clearly bound, so they are given no number, Fermi level or mass.", "moment_bohr_magnetons": {"cell": 1.0, "in_the_dopant's_sphere": 0.65, "in_its_neighbours'": -0.01}, "undoped_gap_eV": 1.619, "conduction_edge": {"note": "It isn't well defined, since the dopant spreads its weight over levels that lie well apart.", "split_in_the_majority_spin_between": [{"shift_eV": -0.708, "weight_percent": 44}, {"shift_eV": -0.093, "weight_percent": 12}, {"shift_eV": 0.317, "weight_percent": 41}]}, "valence_edge": {"shift_eV": -0.014, "weight_kept_percent": 100, "on_the_dopant_percent": 0.1, "minority_spin_over_majority_eV": -0.002}, "impurity_bands_in_the_gap": [{"spin": "majority", "mean_eV": 1.06, "range_eV": [0.87, 1.3], "filled_percent": 50, "on_the_dopant_percent": 63, "on_its_neighbours_percent": 17, "can_hold_electrons": 2}, {"spin": "majority", "mean_eV": 1.47, "range_eV": [1.25, 1.54], "filled_percent": 0, "on_the_dopant_percent": 60, "on_its_neighbours_percent": 13, "can_hold_electrons": 1}], "dopant's_own_levels": [{"shell": "d", "lies": "in the gap", "spin": "majority", "mean_eV": 1.07, "range_eV": [0.87, 1.3], "filled_percent": 49, "on_the_dopant_percent": 63}, {"shell": "d", "lies": "in the gap", "spin": "majority", "range_eV": [1.25, 1.54], "filled_percent": 0, "on_the_dopant_percent": 60}, {"shell": "d", "lies": "in the conduction band", "spin": "minority", "mean_eV": 1.9, "range_eV": [1.49, 2.79], "filled_percent": 0, "on_the_dopant_percent": 43}], "energies_looked_at_eV": [-1.2, 4.2]}}, "run_times": ["PBEsol relaxation of a doped cell in VASP, 6 runs (72 atoms): 631 to 2,042 s each on 16 vCPUs (AMD EPYC, Intel Xeon).", "r²SCAN+rVV10 relaxation of a doped cell in VASP, 7 runs (72 atoms): 851 to 11,864 s each on 32 vCPUs (AMD EPYC, Intel Xeon).", "r²SCAN+rVV10 relaxation of a doped cell in VASP, 2 runs (27 atoms): 325 to 738 s each on 16 vCPUs (Intel Xeon).", "r²SCAN+rVV10 stress of the doped cell in VASP (27 atoms): 1,246 s on 16 vCPUs (AMD EPYC).", "r²SCAN+rVV10 stress of the undoped cell in VASP (27 atoms): 596 s on 16 vCPUs (Intel Xeon).", "r²SCAN bands of the doped cell in VASP (27 atoms): 514 s on 32 vCPUs (AMD EPYC).", "r²SCAN bands of the undoped cell in VASP (27 atoms): 226 s on 32 vCPUs (Intel Xeon).", "r²SCAN bands of the undoped cell with carriers in a uniform background in VASP (27 atoms): 251 s on 32 vCPUs (AMD EPYC).", "TASK bands of the doped cell in VASP (27 atoms): 536 s on 32 vCPUs (Intel Xeon).", "TASK bands of the undoped cell in VASP (27 atoms): 229 s on 32 vCPUs (AMD EPYC).", "TASK bands of the undoped cell with carriers in a uniform background in VASP (27 atoms): 221 s on 32 vCPUs (AMD EPYC).", "LAK bands of the doped cell in VASP (27 atoms): 529 s on 32 vCPUs (AMD EPYC).", "LAK bands of the undoped cell in VASP (27 atoms): 255 s on 32 vCPUs (AMD EPYC).", "LAK bands of the undoped cell with carriers in a uniform background in VASP (27 atoms): 203 s on 32 vCPUs (Intel Xeon).", "HSE06 bands of the doped cell in VASP (27 atoms): 1,084 s on 32 vCPUs (AMD EPYC).", "HSE06 bands of the undoped cell in VASP (27 atoms): 306 s on 32 vCPUs (Intel Xeon).", "HSE06 bands of the undoped cell with carriers in a uniform background in VASP (27 atoms): 778 s on 32 vCPUs (AMD EPYC)."]}